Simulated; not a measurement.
{"formula": "Rb2GeF6", "space_group": "P-3m1", "property": "band gap under pressure", "method": {"name": "r²SCAN, from cells of slightly less and more volume with the shape and atoms relaxed, at 0 K", "program": "dft", "known_error": "In our tests of r²SCAN on nine mostly stiff crystals without moments, the gap's dE/d ln V was on average 1.0 eV from the measured one and its dE/dP 7 meV per GPa, though a soft crystal's error per GPa can be many times that."}, "notes": ["The remaining notes are on the crystal's structure and ground state.", "The gap of a halide in r²SCAN is typically 25 to 35% too narrow, by our tests."], "structure": {"cell": {"a": 5.828, "c": 4.771}, "sites": [["Rb", "2d", "1/3", "2/3", 0.3018], ["Ge", "1a", 0, 0, 0], ["F", "6i", 0.1481, 0.8519, 0.7868]], "relaxed_in": "r²SCAN", "starting_structure": "a measured one from the Crystallography Open Database"}, "values": {"gap_slope_with_pressure_meV_per_GPa": 108, "gap_slope_with_log_volume_eV": -3.22, "least_direct_gap_slope_with_log_volume_eV": -3.37, "hydrostatic_bulk_modulus_GPa": 29.7}, "ground_state": {"method": "r²SCAN", "program": "dft", "energy_above_hull_meV_per_atom": 0, "band_gap_eV": 7.25, "magnetic_order": "none"}, "notes_on_the_results": {"notes": ["With 2% less and more volume (steps of 0.02 in ln V), and the shape and atoms relaxed, the pressure changes by +0.64 and −0.55 GPa, which is a bulk modulus of 29.7 GPa. Each 1% of volume changes a by 0.26% and c by 0.48%.", "The r²SCAN gap changes by +65 meV when squeezed and by −63 meV when stretched, so dE/d ln V is −3.22 eV and dE/dP is 108.3 meV per GPa.", "The least direct gap changes by +69 meV when squeezed and by −66 meV when stretched, so its dE/d ln V is −3.37 eV and its dE/dP is 113.3 meV per GPa."]}, "run_times": {"this_property": ["r²SCAN relaxation in a fixed cell, 5 runs (9 atoms, 384 k-points): from 5 s (1 step) to 8 s (4 steps) on 16 vCPUs (AMD EPYC), summing to 35 s.", "r²SCAN single point with band energies, 3 runs (9 atoms, 80 k-points, bands at 52 k-points): 8 s each on 4 vCPUs (AMD EPYC), summing to 24 s.", "Together these used 11 vCPU-minutes."]}}